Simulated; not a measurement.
{"formula": "Hf3TiC2Sb2", "space_group": "P3m1", "property": "electric field gradients and quadrupole couplings", "method": {"name": "r²SCAN", "program": "dft", "known_error": "In our tests on 74 crystals, 83 quadrupole couplings of various elements lay typically 10% from the measured ones, and within 25% four times in five, though small ones can be far off."}, "notes": ["The gradients are for atoms at rest. Vzz is the tensor's principal value of largest size. A coupling is the size of eQVzz/h, for the isotope's tabulated quadrupole moment Q (Stone, IAEA, INDC(NDS)-0833, 2021). A site's number counts its element's sites in the structure's order.", "Spin–orbit coupling is left out, which can move the gradients at and beside Hf and Sb. In our tests it moved some heavy elements' by next to nothing, and Bi's in Bi₂Se₃ by over half."], "values": {"sites": {"Hf1": {"Vzz_1e21_V_per_m2": 9.28, "asymmetry": 0.0, "isotope": "177Hf", "quadrupole_coupling_size_MHz": 756, "highest_NQR_line_MHz": 162}, "Hf2": {"Vzz_1e21_V_per_m2": 7.34, "asymmetry": 0.0, "isotope": "177Hf", "quadrupole_coupling_size_MHz": 598, "highest_NQR_line_MHz": 128}, "Hf3": {"Vzz_1e21_V_per_m2": 6.95, "asymmetry": 0.0, "isotope": "177Hf", "quadrupole_coupling_size_MHz": 566, "highest_NQR_line_MHz": 121}, "Ti": {"Vzz_1e21_V_per_m2": 0.81, "asymmetry": 0.0, "isotope": "49Ti", "quadrupole_coupling_size_MHz": 4.86, "highest_NQR_line_MHz": 1.04}, "C1": {"Vzz_1e21_V_per_m2": 0.11, "asymmetry": 0.0}, "C2": {"Vzz_1e21_V_per_m2": 0.12, "asymmetry": 0.0}, "Sb1": {"Vzz_1e21_V_per_m2": -19.3, "asymmetry": 0.0, "Vzz_axis": "along c", "isotope": "121Sb", "quadrupole_coupling_size_MHz": 254, "highest_NQR_line_MHz": 76.2}, "Sb2": {"Vzz_1e21_V_per_m2": -17.8, "asymmetry": 0.0, "Vzz_axis": "along c", "isotope": "121Sb", "quadrupole_coupling_size_MHz": 234, "highest_NQR_line_MHz": 70.3}}}, "structure": {"cell": {"a": 3.379, "c": 13.543}, "sites": [["Hf", "1a", 0, 0, 0], ["Hf", "1a", 0, 0, 0.3339], ["Hf", "1b", "1/3", "2/3", 0.5118], ["Ti", "1b", "1/3", "2/3", 0.8334], ["C", "1c", "2/3", "1/3", 0.4228], ["C", "1c", "2/3", "1/3", 0.9124], ["Sb", "1a", 0, 0, 0.6789], ["Sb", "1b", "1/3", "2/3", 0.1672]], "relaxed_in": "r²SCAN", "starting_structure": "a calculated one from the Open Quantum Materials Database"}, "ground_state": {"method": "r²SCAN", "program": "dft", "energy_above_hull_meV_per_atom": 36, "magnetic_order": "none"}, "notes_on_the_results": {"notes": ["By Löwdin's projections, Sb1's p orbital along the axis of Vzz holds 1.34 electrons, and the two across it 1.13 each on average; Sb2's p orbital along the axis of Vzz holds 1.32 electrons, and the two across it 1.12 each on average. These counts move charge from anions to cations, so they compare only between sites with like neighbours, and to about 0.03 electron. In our tests such counts followed large changes of a gradient, but not always those of about 10%.", "At Hf1, Hf2, Hf3, Ti, C1 and C2, a coarser mesh of k-points may change the gradient by up to a quarter, or by 0.04 × 10²¹ V/m² where it is small."]}, "run_times": {"this_property": ["r²SCAN single point with electric field gradients, 2 runs (8 atoms): 22 s (1,805 k-points) and 31 s (3,042 k-points) on 16 vCPUs (AMD EPYC).", "r²SCAN single point (8 atoms, 900 k-points): 62 s on 4 vCPUs (AMD EPYC).", "Together these used 18 vCPU-minutes."]}}